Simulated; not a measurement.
{"material": "amorphous SiO₂/largely crystalline HfO₂ with an oxide layer of 50% C and 50% Ta", "family": "dipole layers between amorphous silica and largely crystalline hafnia", "design": {"dopant": "Ta", "codopant": "C", "share": 50}, "added_cations_1e14_per_cm2": {"C": 3.63, "Ta": 3.63}, "method": "Learned potentials made this structure. NEP89 quenched the two films, and PET-MAD relaxed them, and then, with every mass set to 25 u, melted the middle of the stack at 5000 K, held it at 3200 K for 4.5 ps, cooled it to 1400 K in 9 ps and then to 100 K, and relaxed it. r²SCAN at 500 eV (PAW, Γ point, dipole correction) then relaxed it for up to 12 steps, towards 0.12 eV/Å. Atoms tagged 0 stayed where the potentials put them, and those tagged 2 moved as one body. The undoped stacks' and crystalline oxides' values were calculated beforehand in the DFT code, with the same PAW files. A threshold shift is the vacuum step of a blank, which is the same stack with a layer of HfO₂, less this stack's. In trials with C alone, no chain of bonds joined the silica to the hafnia in 12 of 16 cells. The shift of such a cell is that of two separate faces with the oxide between them, and not of a bonded gate stack. About half of the carbon was free CO₂.", "check_against_measurements": "This method missed its check: for six elements, differences between mean shifts were 0.32 V off, where 0.25 was allowed and predicting no change gives 0.44. That supports a large change's direction, and not its size. The other quantities are unchecked.", "limits": "There is no silicon channel, gate metal or fixed charge, and the layer was put at the interface by hand. The potentials have no explicit long-range electrostatics. PET-MAD's energies favour large dipoles more than r²SCAN's do, so it probably exaggerates differences between layers. The slab's free faces can set its gap. The melt's height is fixed by an assumed volume for each oxide, which the added thickness mostly repeats.", "note": "This is one small glass. Its step scatters from glass to glass by 0.6 to 1.2 V, depending on the layer, so only the mean of many is a prediction. A state's shares are as the DFT code divides it among the atoms, and another division would give other shares.", "zero_of_the_shifts": "The blank only adds HfO₂ to HfO₂, which should shift nothing, yet its vacuum step lies 0.26 ± 0.05 V from that of the stack with no layer, for an unknown cause. So the zero of these shifts is unsure by about that much, and those from the blank were mostly more negative than the measured ones.", "threshold_shift_of_all_cells_V": {"mean": -0.28, "standard_error": 0.088, "cells": 122, "mean_from_the_stack_with_no_layer": -0.017}, "r2SCAN": {"vacuum_step_hafnia_less_silica_eV": -1.391, "slab_gap_eV": 4.071, "highest_filled_state_shares": {"Si": 0.0, "O": 0.95, "Hf": 0.02, "Ta": 0.02, "C": 0.0}, "lowest_empty_state_shares": {"Si": 0.0, "O": 0.34, "Hf": 0.08, "Ta": 0.58, "C": 0.0}, "threshold_shift_V": -0.082, "largest_force_left_eV_per_angstrom": 0.078, "dopants": {"C": {"effective_coordination_number": 2.0, "oxygen_bond_angstrom": 1.161, "share_of_its_oxygens_on_Si": 0.0, "share_of_its_oxygens_on_Hf": 0.0}, "Ta": {"effective_coordination_number": 4.59, "oxygen_bond_angstrom": 1.904, "share_of_its_oxygens_on_Si": 0.12, "share_of_its_oxygens_on_Hf": 0.71}}, "Si_O_Si_bridges": 47, "oxygens_on_one_Si": 2, "O_O_bonds": 0}, "structure_from_the_learned_potentials": {"cell_angstrom": [10.5, 10.5, 30.0], "elements": "Si Si O O O O O Si O O Si O O O Si O O O Si O O Si Si O O O O Si O O O O Si O Si O Si O Si O O O O O Si O Si Si Si O O Si Si O O O O O O Si O O O O O Si O Si Si O Si O O O O Hf O Hf Hf Hf O O O O O O Hf Hf Hf O O O Hf Hf Hf O O O O O Hf O O O O Hf Hf O O Hf O Hf O O O Hf Hf O O O Hf Hf O O Hf O Hf Hf O Hf O Hf O O O O O O O O O O O O O O O Ta C O C O O O Ta O O Ta O C O O O O O O C O O Ta", "tags": "00011101010000001100100100011011000111101101111110000000010110110001011022212212211211211212211211212222111122221212121212111122212211111111222211111111111111111111111111", "positions_angstrom": [[7.484, 8.54, 6.198], [7.099, 0.85, 6.186], [1.597, 6.34, 5.856], [5.406, 0.671, 11.936], [5.369, 4.516, 12.14], [8.112, 0.189, 11.582], [4.735, 9.194, 8.864], [1.82, 9.229, 11.616], [6.748, 2.186, 5.32], [9.964, 1.9, 11.234], [2.865, 2.581, 6.323], [6.34, 3.605, 7.431], [8.898, 7.745, 6.245], [1.711, 3.65, 5.886], [1.023, 4.974, 6.497], [5.766, 0.5, 7.086], [2.708, 5.195, 12.32], [7.98, 4.932, 12.211], [5.43, 6.338, 5.962], [4.28, 2.982, 5.683], [7.0, 2.602, 11.146], [6.027, 9.98, 8.337], [9.657, 0.68, 8.017], [10.309, 8.041, 16.076], [5.428, 6.012, 7.577], [2.886, 7.628, 7.812], [1.308, 4.886, 8.099], [3.826, 4.091, 11.801], [1.207, 6.277, 10.462], [9.919, 5.189, 6.305], [6.562, 0.411, 9.556], [0.064, 5.66, 12.844], [6.574, 5.019, 8.213], [10.076, 2.051, 8.811], [5.82, 3.424, 5.89], [1.573, 2.96, 10.171], [6.764, 0.974, 11.07], [3.558, 2.57, 12.411], [1.415, 6.215, 12.072], [6.456, 7.503, 5.532], [3.589, 1.302, 10.138], [9.968, 4.471, 9.868], [7.07, 8.876, 7.746], [1.754, 7.794, 12.459], [6.778, 4.216, 11.338], [6.641, 4.837, 9.824], [9.003, 5.465, 13.411], [3.832, 1.079, 11.74], [9.619, 0.296, 10.952], [3.097, 2.569, 7.922], [2.08, 8.963, 5.726], [1.762, 10.338, 6.557], [2.645, 7.499, 6.208], [8.332, 1.097, 7.206], [2.472, 10.2, 8.001], [7.482, 9.965, 5.386], [10.321, 6.966, 8.256], [2.443, 8.823, 10.176], [4.007, 6.961, 5.518], [0.416, 5.687, 9.209], [2.826, 10.386, 12.246], [2.395, 1.121, 5.802], [9.507, 10.271, 9.371], [3.849, 3.935, 10.162], [0.201, 0.15, 6.886], [9.241, 6.435, 7.135], [7.943, 5.784, 7.826], [10.477, 2.916, 10.064], [3.154, 8.936, 8.734], [0.318, 9.883, 11.583], [3.016, 2.693, 9.512], [5.884, 4.93, 5.234], [5.606, 4.136, 22.75], [5.608, 7.637, 22.743], [8.133, 0.643, 22.944], [0.024, 7.704, 20.609], [8.13, 7.641, 22.941], [4.349, 0.636, 24.327], [5.319, 0.616, 20.607], [9.599, 4.139, 24.339], [2.879, 7.633, 22.934], [3.552, 9.136, 17.391], [4.16, 5.872, 21.017], [0.359, 0.649, 22.746], [9.028, 7.639, 19.096], [1.426, 5.891, 21.166], [4.351, 4.134, 24.332], [7.996, 9.458, 19.14], [2.779, 9.431, 19.245], [5.639, 2.388, 24.707], [1.444, 0.631, 19.057], [0.355, 4.136, 22.756], [9.599, 7.64, 24.328], [7.979, 5.971, 19.294], [10.476, 4.129, 20.655], [3.2, 2.382, 24.762], [1.474, 9.401, 21.065], [9.434, 2.301, 20.816], [0.391, 9.391, 24.69], [8.105, 5.534, 17.186], [1.768, 9.387, 23.223], [0.357, 7.635, 22.745], [2.883, 0.639, 22.936], [3.2, 9.384, 24.748], [9.457, 5.928, 20.8], [0.145, 0.593, 20.601], [5.278, 4.137, 20.707], [6.806, 2.484, 20.99], [8.45, 5.894, 24.76], [9.603, 0.64, 24.33], [5.61, 0.646, 22.748], [1.763, 2.386, 23.236], [1.38, 7.596, 19.125], [5.639, 9.387, 24.694], [3.979, 5.77, 17.205], [7.015, 5.889, 23.232], [2.713, 2.319, 19.379], [8.131, 4.14, 22.953], [1.298, 4.2, 19.16], [3.201, 5.889, 24.758], [5.31, 7.624, 20.658], [7.018, 9.391, 23.231], [5.978, 4.006, 15.984], [6.696, 0.752, 19.111], [4.776, 7.656, 17.296], [4.212, 2.391, 20.886], [4.348, 7.634, 24.322], [1.763, 5.884, 23.235], [8.452, 9.39, 24.759], [2.575, 5.896, 19.582], [0.39, 5.891, 24.706], [7.015, 2.39, 23.238], [4.201, 9.366, 20.789], [9.441, 9.441, 20.718], [6.733, 9.315, 20.947], [3.514, 2.718, 17.329], [6.723, 5.861, 20.95], [6.134, 7.648, 15.84], [3.858, 7.485, 19.212], [1.477, 2.371, 21.068], [8.451, 2.389, 24.766], [5.639, 5.888, 24.699], [0.391, 2.386, 24.709], [2.88, 4.135, 22.95], [8.79, 4.088, 19.363], [6.647, 7.89, 10.858], [3.778, 4.208, 19.273], [4.722, 4.061, 17.457], [6.418, 1.178, 15.192], [8.921, 4.286, 14.597], [7.791, 7.748, 10.955], [7.714, 9.542, 14.373], [9.16, 0.718, 19.014], [8.938, 7.593, 11.038], [8.042, 2.253, 19.364], [1.013, 6.088, 16.399], [6.355, 7.56, 18.824], [7.862, 4.028, 16.17], [8.526, 6.789, 14.207], [4.161, 8.057, 14.174], [8.203, 2.65, 17.348], [3.543, 7.585, 15.05], [8.024, 9.191, 17.161], [3.911, 0.682, 19.155], [5.561, 0.55, 15.638], [7.245, 1.89, 14.774], [0.42, 7.061, 16.236], [6.194, 3.961, 18.795], [4.756, 8.52, 13.309], [7.886, 8.238, 15.493]]}, "structure_after_r2SCAN": {"cell_angstrom": [10.5, 10.5, 30.0], "elements": "Si Si O O O O O Si O O Si O O O Si O O O Si O O Si Si O O O O Si O O O O Si O Si O Si O Si O O O O O Si O Si Si Si O O Si Si O O O O O O Si O O O O O Si O Si Si O Si O O O O Hf O Hf Hf Hf O O O O O O Hf Hf Hf O O O Hf Hf Hf O O O O O Hf O O O O Hf Hf O O Hf O Hf O O O Hf Hf O O O Hf Hf O O Hf O Hf Hf O Hf O Hf O O O O O O O O O O O O O O O Ta C O C O O O Ta O O Ta O C O O O O O O C O O Ta", "tags": "00011101010000001100100100011011000111101101111110000000010110110001011022212212211211211212211211212222111122221212121212111122212211111111222211111111111111111111111111", "positions_angstrom": [[7.484, 8.54, 6.198], [7.099, 0.85, 6.186], [1.597, 6.34, 5.856], [5.47, 0.617, 11.925], [5.494, 4.45, 12.135], [8.17, 0.171, 11.548], [4.735, 9.194, 8.864], [1.87, 9.208, 11.625], [6.748, 2.186, 5.32], [10.029, 1.891, 11.232], [2.865, 2.581, 6.323], [6.34, 3.605, 7.431], [8.898, 7.745, 6.245], [1.711, 3.65, 5.886], [1.023, 4.974, 6.497], [5.766, 0.5, 7.086], [2.897, 5.204, 12.244], [8.136, 4.8, 12.029], [5.43, 6.338, 5.962], [4.28, 2.982, 5.683], [7.039, 2.541, 11.061], [6.027, 9.98, 8.337], [9.657, 0.68, 8.017], [10.637, 7.886, 15.564], [5.428, 6.012, 7.577], [2.886, 7.628, 7.812], [1.308, 4.886, 8.099], [3.956, 4.039, 11.773], [1.361, 6.274, 10.365], [9.919, 5.189, 6.305], [6.598, 0.384, 9.536], [0.278, 5.458, 12.633], [6.574, 5.019, 8.213], [10.076, 2.051, 8.811], [5.82, 3.424, 5.89], [1.623, 2.946, 10.16], [6.816, 0.925, 11.042], [3.652, 2.533, 12.401], [1.584, 6.168, 11.96], [6.456, 7.503, 5.532], [3.62, 1.253, 10.143], [10.027, 4.474, 9.881], [7.07, 8.876, 7.746], [1.808, 7.746, 12.424], [6.854, 4.142, 11.268], [6.649, 4.816, 9.803], [9.253, 5.182, 13.17], [3.896, 1.032, 11.741], [9.682, 0.29, 10.949], [3.097, 2.569, 7.922], [2.08, 8.963, 5.726], [1.762, 10.338, 6.557], [2.645, 7.499, 6.208], [8.332, 1.097, 7.206], [2.472, 10.2, 8.001], [7.482, 9.965, 5.386], [10.321, 6.966, 8.256], [2.464, 8.821, 10.176], [4.007, 6.961, 5.518], [0.443, 5.696, 9.199], [2.904, 10.334, 12.264], [2.395, 1.121, 5.802], [9.558, 10.26, 9.369], [3.95, 3.861, 10.142], [0.201, 0.15, 6.886], [9.241, 6.435, 7.135], [7.943, 5.784, 7.826], [10.527, 2.91, 10.056], [3.154, 8.936, 8.734], [0.378, 9.877, 11.588], [3.064, 2.65, 9.512], [5.884, 4.93, 5.234], [5.948, 3.695, 22.225], [5.951, 7.196, 22.218], [8.476, 0.202, 22.419], [0.371, 7.263, 20.089], [8.473, 7.2, 22.416], [4.692, 0.195, 23.802], [5.648, 0.188, 20.092], [9.942, 3.698, 23.814], [3.222, 7.192, 22.409], [3.856, 8.699, 16.866], [4.489, 5.435, 20.49], [0.701, 0.208, 22.22], [9.367, 7.219, 18.592], [1.767, 5.451, 20.634], [4.693, 3.694, 23.807], [8.344, 9.037, 18.708], [3.117, 9.005, 18.729], [5.982, 1.948, 24.182], [1.787, 0.193, 18.537], [0.698, 3.696, 22.231], [9.942, 7.199, 23.803], [8.321, 5.545, 18.805], [10.826, 3.697, 20.132], [3.542, 1.941, 24.236], [1.821, 8.961, 20.537], [9.777, 1.865, 20.333], [0.734, 8.95, 24.165], [8.385, 5.099, 16.735], [2.11, 8.946, 22.698], [0.7, 7.194, 22.22], [3.226, 0.199, 22.411], [3.543, 8.944, 24.223], [9.799, 5.496, 20.292], [0.497, 0.162, 20.089], [5.61, 3.706, 20.182], [7.145, 2.066, 20.475], [8.792, 5.454, 24.235], [9.945, 0.2, 23.805], [5.953, 0.206, 22.223], [2.106, 1.946, 22.71], [1.708, 7.156, 18.593], [5.981, 8.947, 24.169], [4.294, 5.341, 16.687], [7.358, 5.448, 22.707], [3.058, 1.871, 18.84], [8.473, 3.699, 22.428], [1.626, 3.772, 18.623], [3.543, 5.448, 24.233], [5.636, 7.182, 20.139], [7.36, 8.95, 22.706], [6.3, 3.568, 15.482], [7.052, 0.318, 18.632], [5.08, 7.232, 16.787], [4.548, 1.954, 20.359], [4.691, 7.193, 23.797], [2.106, 5.443, 22.71], [8.795, 8.949, 24.234], [2.909, 5.46, 19.046], [0.732, 5.45, 24.181], [7.358, 1.95, 22.712], [4.543, 8.938, 20.27], [9.791, 9.005, 20.25], [7.069, 8.867, 20.445], [3.814, 2.283, 16.806], [7.056, 5.418, 20.44], [6.39, 7.405, 15.321], [4.179, 7.066, 18.704], [1.818, 1.938, 20.535], [8.794, 1.948, 24.241], [5.982, 5.447, 24.174], [0.734, 1.945, 24.184], [3.222, 3.695, 22.425], [9.137, 3.653, 18.869], [6.848, 7.865, 10.658], [4.106, 3.771, 18.755], [5.019, 3.628, 16.936], [6.791, 0.827, 14.648], [9.252, 3.903, 14.215], [7.978, 7.693, 10.844], [8.042, 9.261, 13.898], [9.522, 0.275, 18.533], [9.113, 7.507, 11.02], [8.402, 1.812, 18.882], [1.272, 5.883, 15.87], [6.679, 7.104, 18.313], [8.171, 3.581, 15.744], [8.811, 6.458, 14.026], [4.362, 7.49, 13.636], [8.536, 2.181, 16.885], [3.807, 7.069, 14.577], [8.334, 8.88, 16.727], [4.266, 0.245, 18.62], [5.898, 0.228, 15.065], [7.646, 1.53, 14.262], [0.71, 6.881, 15.727], [6.506, 3.541, 18.264], [4.882, 7.9, 12.694], [8.155, 7.991, 15.068]]}, "run_times": ["melt and quench of 2 cells with the learned potential PET-MAD, 64 runs (170 atoms): 2,721 to 7,234 s each on 4 vCPUs (AMD EPYC, Intel Xeon).", "r²SCAN relaxation, 125 runs (170 atoms): 143 to 1,451 s each on 16 vCPUs (AMD EPYC, Intel Xeon).", "HSE06 single point, 4 runs (170 atoms): 526 to 774 s each on 16 vCPUs (AMD EPYC, Intel Xeon)."]}